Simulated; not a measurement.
{"film": "amorphous In–Ga–Zn oxide (In:Ga:Zn = 2:1:2)", "defect": "one H in an oxygen vacancy", "method": "Plane-wave PAW DFT in VASP 6.6.1, with the potentials In_d, Ga_d_GW, Zn, O and H, at 450 eV, in a periodic amorphous cell of about 72 metal atoms, made self-consistent at the one k-point (¼, ¼, ¼). Each run begins with a rough one in PBEsol, which in a charged cell gives a BRMIX warning, as it starts from neutral atoms. Every run is a single point at a structure that r²SCAN relaxed in our DFT code, in a cell that a learned potential had quenched. A defect's structure is a minimum from a search about one site. It needn't be the lowest there, nor its charge the stable one. The cell has one defect for about 100 O, and a uniform background cancels any charge. Its O are matched to the perfect film's by the least movement, which also names any vacant site, and a distance from the defect is from the nearest of that site and its H. r²SCAN and LAK are meta-GGAs, and HSE06 is a screened hybrid. A quadrupole coupling, as NMR sees it, is C_Q = eQV_zz/h, where V_zz is the largest principal value in size of the electric field gradient at the nucleus, with the atoms at rest and no spin. η is that tensor's asymmetry, from 0 to 1, and near 1 the sign of C_Q means little. Q is 2.85783 for ²H, −25.58 for ¹⁷O, 772 for ¹¹⁵In, 107 for ⁷¹Ga and 122 for ⁶⁷Zn, in mb (Pyykkö, Mol. Phys. 116, 1328, 2018), the last good to 8%. The cores are frozen, so their polarisation is left out. The atoms described are any H, any hydroxyl's O, the nearest metal to any H on metal and, where electrons are trapped, the nearby metal or pair of metals whose spheres gain most s electrons in r²SCAN. Beside an H, those must also match the metals that hold the electrons in our DFT code. If that leaves no O or no metal, the most changed one is added, which is that within 4 Å whose 1s level the defect moves most, up or down. In, Ga and Zn count as bonded to O within 2.65, 2.35 and 2.5 Å, and to H within 2.45, 2.2 and 2.25, and H to O within 1.3.", "film's_making": "The film is modelled by 7 cubic, periodic and stoichiometric cells of 161 atoms, with no surface and no hydrogen of their own. A learned potential cooled each from a melt, at 10 K/ps from 1,900 to 700 K, at no pressure. 1 more of this film's cells was dropped for beginning to crystallise. r²SCAN relaxed the cells to zero pressure, though a cube keeps a shear stress of about 1 GPa, and aged them: it put a vacancy (neutral, and +2) or a proton at each O, or a hydride beside each metal atom, relaxed, undid that and relaxed again, and kept any form that was over 0.04 eV lower with no O–O or metal–metal bond. A wider search can still find lower ones. A sputtered or ALD film isn't made so, and its structure may differ.", "known_errors": "Against PySCF's r²SCAN with all electrons in 11 small molecules, the gradients at In, Ga and Zn were on average 10 to 12% too small with the usual potentials, and 2 to 4% with semicore ones, which free the next s and p shells. With either they were about 4% too small at O, and 3% too large at H. In four cells of amorphous InGaZnO₄, semicore potentials raised In's by 10%, Ga's by 9% and Zn's by 4%. No value here is corrected for that. In five defects' cells with the usual potentials, a cutoff of 600 eV or four k-points moved an element's in r²SCAN by under 1% on average. No larger cell was tried, and no second code has repeated a film.", "lab_check": "Against seven measured couplings of Zn, Ga and O in crystalline oxides and hydroxides, r²SCAN's median miss was 20%, which misses our bar of 15%, LAK's 20% and HSE06's 18%. r²SCAN's were 20 to 26% too small at three Ga, 43% at the one Zn, and up to 17% too large at three O. With semicore potentials, which we tried afterwards, its median miss was 18%. We found none at In or H, or in a film.", "series": "Quadrupole couplings: single H atoms in oxygen vacancies in amorphous In–Ga–Zn oxide (In:Ga:Zn = 2:1:2)", "cell": {"name": "cell 5, site 159", "atoms_with_no_defect": "In28 Ga14 Zn28 O91", "side_Å": 12.76, "film's_density_g/cm³": 6.03}, "charge": "−1", "hydrogen_is": "H on metal", "metals_about_the_vacant_site_in_the_perfect_film": "GaZn3", "atoms_within_4_Å_of_the_defect_or_described_below,_by_their_numbers_in_this_cell,_xyz_in_Å": "the vacant site: 0.18 0.64 0.17; H 160: 0.00 0.00 0.00; Ga 29: -1.11 -0.58 -0.96; Zn 64: 0.03 0.47 1.83; Zn 49: -1.00 2.76 0.59; O 95: 2.03 0.66 1.88; O 120: -1.98 0.42 1.80; O 117: -0.20 -0.94 -2.57; Zn 55: 2.96 0.38 0.16; O 89: 1.06 -2.59 0.17; In 8: 1.57 2.74 1.42; O 75: -2.17 0.69 -1.84; O 146: -2.36 -1.80 -0.40; O 100: 1.15 1.36 -2.64; O 110: -0.04 -1.11 2.99; Zn 62: 1.12 -2.34 2.02; O 144: 2.96 2.39 -0.20; O 96: -0.27 3.71 -1.06; Zn 56: 1.97 -0.50 -2.77; O 94: 3.08 -0.99 -1.24; In 17: 1.77 3.14 -1.79; O 99: -2.92 2.68 0.15; In 24: -0.68 1.00 -3.52; In 1: -3.39 -1.28 1.35; O 158: -0.25 1.26 4.02", "about_this_form": ["A wider search in r²SCAN has since found a lower form at this site and charge.", "In r²SCAN this form's highest filled level lies over the conduction edge or within 0.3 eV of it, so in a larger cell the band may take its electrons.", "Its H is bonded as at charge +1, and metals nearby trap the two further electrons. Except in Ga-rich films with no In, such forms nearly always lie over their site's form at +1 in HSE06, even with the Fermi level at the conduction edge."], "nuclei": [{"nucleus": "²H of atom 160", "is": "an H on metal", "neighbours_(and_how_many_O_each_metal_has)": "Ga at 1.58 Å (3 O), Zn at 1.89 Å (4 O); nearest O at 2.71 and 2.74 Å", "C_Q_MHz": {"r²SCAN": 0.081, "LAK": 0.085, "HSE06": 0.083}, "η": {"r²SCAN": 0.18, "LAK": 0.18, "HSE06": 0.18}}, {"nucleus": "¹⁷O of atom 89", "is": "the most changed O within 4 Å", "neighbours_(and_how_many_O_each_metal_has)": "Zn at 1.86 Å (4 O), Zn at 1.95 Å (4 O), In at 2.02 Å (5 O)", "from_the_defect_Å": 2.81, "in_the_perfect_film": "Zn at 1.91 Å (4 O), Zn at 2.03 Å (4 O), In at 2.09 Å (5 O), Ga at 2.33 Å (5 O)", "moved_from_there_Å": 0.46, "in_the_perfect_film_in_r²SCAN": {"C_Q_MHz": 1.88, "η": 0.69}, "C_Q_MHz": {"r²SCAN": 3.43, "LAK": 3.14, "HSE06": 3.58}, "η": {"r²SCAN": 0.92, "LAK": 0.95, "HSE06": 0.95}}, {"nucleus": "⁷¹Ga of atom 29", "is": "the nearest metal to an H on metal", "neighbours": "O at 1.83, 1.87 and 1.88 Å; H at 1.58 Å; nearest metal In at 3.04 Å", "from_the_defect_Å": 1.58, "in_the_perfect_film": "O at 1.86, 1.88, 1.90, 1.98 and 2.33 Å; nearest metal Zn at 2.85 Å", "moved_from_there_Å": 0.43, "in_the_perfect_film_in_r²SCAN": {"C_Q_MHz": 15.4, "η": 0.93}, "C_Q_MHz": {"r²SCAN": 19.1, "LAK": 19.0, "HSE06": 19.6}, "η": {"r²SCAN": 0.79, "LAK": 0.79, "HSE06": 0.76}}, {"nucleus": "¹¹⁵In of atom 8", "is": "a metal with a share of the trapped electrons", "neighbours": "O at 2.09, 2.16 and 2.19 Å; nearest metal Zn at 2.71 Å", "from_the_defect_Å": 2.82, "in_the_perfect_film": "O at 2.07, 2.10, 2.12, 2.13 and 2.23 Å; nearest metal Zn at 3.09 Å", "moved_from_there_Å": 1.64, "s_electrons_gained_in_r²SCAN": 0.18, "in_the_perfect_film_in_r²SCAN": {"C_Q_MHz": -206, "η": 0.2}, "C_Q_MHz": {"r²SCAN": 283, "LAK": 287, "HSE06": 299}, "η": {"r²SCAN": 0.08, "LAK": 0.04, "HSE06": 0.03}}, {"nucleus": "⁶⁷Zn of atom 49", "is": "a metal with a share of the trapped electrons", "neighbours": "O at 1.97, 2.03 and 2.11 Å; nearest metal In at 2.71 Å", "from_the_defect_Å": 2.46, "in_the_perfect_film": "O at 1.94, 1.96, 2.02 and 2.05 Å; nearest metal Ga at 2.85 Å", "moved_from_there_Å": 1.24, "s_electrons_gained_in_r²SCAN": 0.06, "in_the_perfect_film_in_r²SCAN": {"C_Q_MHz": 24.9, "η": 0.2}, "C_Q_MHz": {"r²SCAN": 34.0, "LAK": 35.1, "HSE06": 34.9}, "η": {"r²SCAN": 0.36, "LAK": 0.38, "HSE06": 0.37}}], "other_atoms_within_4_Å": {"columns": "the atom (and its neighbours), its distance from the defect in Å, C_Q in MHz in the perfect film in r²SCAN, the same here in r²SCAN, LAK and HSE06, and η here in r²SCAN", "rows": ["Zn 64 (4 O and 1 H, was 5 O) 1.67 16.9 24.3 24.9 25.6 0.55", "O 95 (InZn3) 2.52 2.02 1.63 1.52 1.61 0.40", "O 120 (In2GaZn) 2.71 2.45 -2.47 -2.28 -2.42 0.46", "O 117 (InGaZn2) 2.74 -2.57 2.48 2.33 2.62 0.75", "Zn 55 (4 O) 2.80 -20.4 -22.8 -23.1 -23.9 0.81", "O 75 (InGaZn2) 2.93 2.39 2.44 2.33 2.55 0.95", "O 146 (InGaZn) 2.99 5.83 5.58 5.19 5.80 0.28", "O 100 (In2Zn2) 3.07 3.17 3.69 3.45 3.83 0.57", "O 110 (GaZn3) 3.19 3.14 4.12 3.88 4.29 0.44", "Zn 62 (4 O) 3.29 -18.3 -22.3 -22.5 -23.4 0.48", "O 144 (In3Zn) 3.31 -2.58 -2.61 -2.46 -2.74 0.64", "O 96 (InZn3) 3.34 2.92 -2.64 -2.54 -2.92 0.55", "Zn 56 (5 O) 3.43 -6.1 9.5 9.8 9.9 0.53", "O 94 (Zn4) 3.47 -1.98 2.23 2.14 2.30 0.68", "In 17 (5 O) 3.56 126 -94 -94 -98 0.94", "O 99 (In2Zn2) 3.71 -1.57 1.27 1.20 1.31 0.39", "In 24 (6 O) 3.73 197 204 200 215 0.59", "In 1 (5 O) 3.87 172 -129 -126 -136 0.70", "O 158 (InGaZn2, was InZn2) 3.92 -2.19 1.73 1.59 1.84 0.63"]}, "run_times": ["r²SCAN ground state, with core levels and field gradients, in VASP, 2 runs (161 atoms): 564 to 777 s each on 16 vCPUs (AMD EPYC).", "LAK ground state, with core levels and field gradients, in VASP (161 atoms): 648 s on 16 vCPUs (Intel Xeon).", "HSE06 ground state, with core levels and field gradients, in VASP (161 atoms): 2,379 s on 16 vCPUs (AMD EPYC)."]}